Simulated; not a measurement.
{"formula": "YTiAl4", "space_group": "F-43m", "property": "optical response and colour of a metal", "method": {"name": "r²SCAN", "program": "dft", "known_error": "In our tests on 21 metals, its reflectance near 633 nm missed the measured one by 4 percentage points in the median, but by 19 to 28 in copper, TiN and AuAl₂, and in an earlier test by 38 in VN."}, "notes": ["The spectrum is that of independent particles, without local fields or spin–orbit coupling. The free electrons' damping isn't calculated, but taken as 0.1 eV. The transitions between bands are smeared by 0.1 eV, and their lifetimes, which would smooth peaks and dips, are left out.", "A reflectance is a flat surface's at normal incidence, and the colour is that of its mirror reflection in daylight. They and ε are means over polarisations. The film is free-standing and has that mean ε, and the sunlight is AM1.5G. The sphere is far smaller than the wavelength, and a value for a range is a mean over photon energy.", "These are the figures of the magnetic order that is given, and can change much with that order. The plasma energy and colour can be far off if the moments are false.", "The lowest plasmon is taken as the first energy at which ε₁ rises through zero with an ε₂ under 2, or under 5 if that zero is sharp. The strongest peak of energy loss can lie far higher. Over 8 eV ε₁ often grazes zero, so the plasmon can be many eV wide, and another zero could have counted. Its energy hasn't been tested against measurement.", "The remaining notes are on the crystal's structure and ground state.", "r²SCAN can give a metal moments that are too large, or that the real one lacks, and can choose the wrong order."], "structure": {"cell": {"a": 7.584}, "sites": [["Y", "4a", 0, 0, 0], ["Ti", "4c", 0.25, 0.25, 0.25], ["Al", "16e", 0.6245, 0.6245, 0.6245]], "relaxed_in": "r²SCAN", "starting_structure": "a calculated one from the Alexandria database"}, "values": {"unscreened_plasma_energy_of_free_electrons_eV": 2.77, "lowest_plasmon_eV": 15.33, "interband_onset_eV": null, "reflectance_percent": {"450 nm": 57, "550 nm": 59, "633 nm": 58, "650 nm": 59}, "permittivity_at_633_nm": {"ε1": 3.8, "ε2": 30}, "interband_ε2": {"0.5 eV": 56, "0.75 eV": 37, "1 eV": 30, "1.25 eV": 32, "1.5 eV": 30, "2 eV": 30, "3 eV": 20, "5 eV": 9.5}, "colour_CIELAB": {"L*": 81, "a*": -1, "b*": 2, "C*": 2}, "sunlight_absorbed_by_an_opaque_piece_percent": 42, "daylight_through_a_10_nm_film_percent": 15, "absorption_of_a_small_sphere_in_water_um2_per_um3": {"400 to 700 nm": 11, "700 to 1350 nm": 3.4}, "mean_interband_ε2_from_800_to_2500_nm": 35}, "ground_state": {"method": "r²SCAN", "program": "dft", "energy_above_hull_meV_per_atom": 89, "magnetic_order": "ferromagnetic"}, "notes_on_the_results": {"notes": ["The mean ε₁ first rises through zero at 0.32 eV, but with an ε₂ of 70 that is too damped to count as a plasmon. The lowest zero that is sharp, or has little loss, is the plasmon at 15.33 eV.", "Up to 8 eV, the mean ε₂ of the transitions between bands has a local peak of 59 at 0.4 eV. It is already over 1 at 0.3 eV, the lowest energy that is looked at, so no onset is given. A clear window, in which it stays under 1 just above the plasmon, is looked for only where the plasmon lies under 5 eV.", "The absorption of a small sphere of it in water has no strong, clear peak between 0.5 and 5 eV, but rises to 46 μm² per μm³ by 5 eV. The sphere's plasmon needs ε₁ near −3.5 and a small ε₂."]}, "run_times": {"this_property": ["r²SCAN single point with independent-particle optics (6 atoms, 1,024 k-points, 61 bands, k·p interpolation between the k-points, spin-polarised): 58 s on 4 vCPUs (Intel Xeon)."]}}